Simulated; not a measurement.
{"formula": "SrSeO3", "space_group": "P2_1/m", "property": "point defect", "of": {"defect": "Li on Sr's site"}, "method": {"name": "DD-RSH-CAM supercell at one k-point, with the atoms held where r²SCAN left them after a search in PBEsol, and corrected for its size", "program": "VASP 6.6.1, with our DFT code for the band gap and the permittivities, and pydefect 0.10.1 for the correction", "known_error": "Four deep acceptors' levels were 0.4 to 1.2 eV deeper than measured."}, "notes": ["Charges from +1 to −1 were calculated, in a supercell of 60 atoms whose images lie 10.5 Å apart. There, at one mean-value k-point, away from Γ, VASP relaxed ten defect structures with PBEsol, and then, with r²SCAN, the best at each charge that the defect held. A relaxation stops, often at its first step in the second functional, once it is predicted to gain under 4 meV more in the first or 8 meV in the second, and that gain is counted. One that runs out of steps may have up to 50 meV left. The size correction (after Kumagai and Oba) uses a static permittivity of 7.7 to 18.5 by axis.", "VASP then ran DD-RSH-CAM on four of the defect's structures and on the perfect cell, with the atoms held. Those are the states that were stable in r²SCAN or might become so, and the hybrid hasn't tested any other charge. The valence-band top is the perfect cell's highest level, moved by r²SCAN's step from its k-point to the true top, and the gap of 6.8 eV is DD-RSH-CAM's by our DFT code. DD-RSH-CAM's share of exact exchange falls from 100% at short range to 31% at long range, which is the inverse of the crystal's electronic permittivity, and is half way between at 0.3 Å.", "This Li has no valence electron left to give once the defect's charge is −1, so at +1 the further holes are on the host's atoms. Only the nearest neighbours are listed, so longer bonds may be left out.", "The remaining notes are on the crystal's structure and ground state.", "The gap in r²SCAN is typically 20 to 30% too narrow, by our tests."], "caution": "Some of these results are doubtful; see the notes after them.", "values": {"host_band_gap_eV": 6.79, "stable_charges": [1, 0, -1], "further_charges_may_be_stable": true, "transition_levels": [{"charges": "+1/0", "above_valence_band_eV": 0.02, "below_conduction_band_eV": 6.77}, {"charges": "0/-1", "above_valence_band_eV": 1.67, "below_conduction_band_eV": 5.12}]}, "structure": {"cell": {"a": 4.469, "b": 5.476, "c": 6.55, "beta": 107.23}, "sites": [["Sr", "2e", 0.1563, 0.25, 0.2997], ["Se", "2e", 0.4326, 0.25, 0.8422], ["O", "2e", 0.8275, 0.25, 0.8899], ["O", "4f", 0.3222, 0.0103, 0.6708]], "relaxed_in": "r²SCAN", "starting_structure": "a measured one from the Crystallography Open Database"}, "ground_state": {"method": "r²SCAN", "program": "our DFT code", "energy_above_hull_meV_per_atom": 0, "magnetic_order": "none"}, "notes_on_the_results": {"notes": ["As the Fermi level rises through the gap, the defect's charge goes from +1 to 0, then −1. (+1/0) lies 0.02 eV above the valence-band top and 6.77 eV below the conduction-band bottom. (0/−1) lies 1.67 eV above the valence-band top and 5.12 eV below the conduction-band bottom.", "Counting from the valence-band top, the study from r²SCAN's energies, in HSE06's gap of 5.1 eV, has (0/−1) at 1.28 eV. That puts (0/−1) 3.87 eV below HSE06's conduction-band bottom. That study's energy at a charge of 0 isn't plain r²SCAN's, whose self-interaction tends to spread a carrier. The trapped hole's energy is taken from its orbital, as calculated in the same structure without that carrier.", "At a charge of −1, it has 4 O at 2.01 to 2.35 Å, where Sr had 9 O at 2.62 to 3.02 Å (of which 5 O are now 3.42 to 3.80 Å away), and lies 1.0 Å off the site. At a charge of 0, with one unpaired electron and 91% of the atoms' spin on three O and one Se, it has 5 O at 2.02 to 3.19 Å, where Sr had 9 O at 2.62 to 3.02 Å (of which 4 O are now 3.39 to 3.71 Å away), and lies 1.0 Å off the site. At a charge of +1, it has 5 O at 2.04 to 2.39 Å, where Sr had 9 O at 2.62 to 3.02 Å (of which 4 O are now 3.20 to 4.08 Å away), and lies 1.0 Å off the site, and 3 O atoms have moved 0.8 to 1.0 Å off their sites, and two O have formed a bond of 1.46 Å.", "At a charge of +1, DD-RSH-CAM leaves a force of 2.3 eV/Å, net of any in the perfect cell, on an atom, so that state might gain up to some tenths of an eV by relaxing. With self-interaction taken out, the study in r²SCAN traps a hole 1.28 eV from the valence-band top, at a charge of 0. Methods can differ by half an eV or more on such a carrier, even on one structure.", "No starting structure put a second hole into the first one's distortion, so a state with two may lie lower than any here, which would deepen its level or add one.", "The level (+1/0) lies so near the valence-band top that the charge +1 may not be stable. In the study in r²SCAN, the last hole at a charge of +1 is bound hardly more deeply, if at all, than one that traps itself in the perfect crystal, which gains 0.60 eV with its self-interaction avoided. So it may belong or pass to the host, and that charge may not be stable. In our tests on nine oxides of Zn, Cd or main-group metals, DD-RSH-CAM's gap was always wider than the measured one, by 0.7 eV on average. So this gap may be too wide, and levels may lie nearer one edge or both than is given."]}, "run_times": {"this_property": ["Our DFT code, r²SCAN DFPT permittivity and Born charges with their ground state (10 atoms, 60 k-points, further k-points of its own for the field's response): 10 s on 16 vCPUs (AMD EPYC).", "Our DFT code, RPA@r²SCAN dielectric matrix at one q-point with its ground state (10 atoms, 4 k-points, 639 empty bands, 150 eV screening cutoff): 9 s on 16 vCPUs (AMD EPYC).", "Our DFT code, DD-RSH-CAM single point (10 atoms, 36 k-points): 29 s on 16 vCPUs (AMD EPYC).", "Our DFT code, DD-RSH-CAM's screened stand-in single point with band energies (10 atoms, 36 k-points, bands at 2 k-points): 39 s on 16 vCPUs (AMD EPYC).", "Our DFT code, r²SCAN single point (10 atoms, 60 k-points): 7 s on 4 vCPUs (AMD EPYC).", "Our DFT code, HSE06 single point with band energies (10 atoms, 36 k-points, bands at 2 k-points): 23 s on 16 vCPUs (AMD EPYC).", "Our DFT code, r²SCAN single point with band energies (10 atoms, 144 k-points, bands at 4 k-points): 6 s on 4 vCPUs (AMD EPYC).", "Our DFT code, r²SCAN DFPT Γ-point phonons, permittivity and Born charges with their ground state (10 atoms, 60 k-points, further k-points of its own for the field's response): 18 s on 16 vCPUs (AMD EPYC).", "pydefect, finite-size charge corrections, 24 runs: 2 to 3 s each on 4 vCPUs, summing to 49 s.", "Its runs, timed or not, include those on the perfect crystal, and the semilocal search for the defect's structures."]}}